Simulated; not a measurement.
{"formula": "La3MgO", "space_group": "Pmmm", "property": "Bader charges", "method": {"name": "r²SCAN+rVV10, with Bader's analysis of the density", "program": "our DFT code", "known_error": "In our tests on over 100 crystals, our DFT code's and VASP's mean charges of an element differed by 0.01 e in the median, and by about 0.3 e at most, in perchlorates, where our DFT code's match a calculation with all the electrons."}, "notes": ["Sites are numbered by element in the order of the structure's list, and are given only where an element's atoms differ by 0.05 e or more.", "A Bader charge is not an oxidation state: in a salt it's usually smaller, and in an alloy it also counts how the atoms share the space.", "Our own script averages the atoms' charges, and gives any maximum of the density on a bond between two like atoms of a non-metal or metalloid to those atoms.", "Electrons between the atoms, as in an electride, count as an atom's unless the density has a maximum there."], "values": {"mean_charges_e": {"La": 0.73, "Mg": -0.73, "O": -1.45}, "charges_of_unlike_sites_e": {"La1": 0.49, "La2": 0.85}, "mean_basin_volumes_Å3": {"La": 30.0, "Mg": 33.0, "O": 12.5}}, "structure": {"cell": {"a": 3.737, "b": 5.016, "c": 7.22}, "sites": [["La", "1a", 0, 0, 0], ["La", "2t", 0.5, 0.5, 0.2458], ["Mg", "1c", 0, 0, 0.5], ["O", "1e", 0, 0.5, 0]], "relaxed_in": "r²SCAN+rVV10", "starting_structure": "a calculated one from the Alexandria database"}, "ground_state": {"method": "r²SCAN+rVV10", "program": "our DFT code", "energy_above_hull_meV_per_atom": 96, "magnetic_order": "none"}, "notes_on_the_results": {"notes": ["The remaining notes are on the crystal's structure and ground state.", "The crystal lies 96 meV per atom above another structure of this formula, one from Alexandria in space group Pm-3m."]}, "run_times": {"this_property": ["Our DFT code, r²SCAN+rVV10 single point with Bader charges (5 atoms, 630 k-points): 31 s on 4 vCPUs (Intel Xeon)."]}}